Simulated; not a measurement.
{"formula": "K3B6O10Br", "space_group": "R3m", "property": "relaxed structure and ground state", "method": {"name": "vdW-DF2", "program": "VASP 6.6.1", "in_general": "The crystal is relaxed with density functional theory in VASP, a plane-wave PAW code, using vdW-DF2, a nonlocal van der Waals functional, with spin. DFT starts from a learned potential's guess (PET-MAD or PET-OMat) where that lies near the starting structure, and from the starting structure too where the guess goes far. A few collinear magnetic orders are tried wherever a moment survives, and the relaxation keeps the starting symmetry unless such an order lowers it. All this is at 0 K, for perfectly ordered crystals, without zero-point energy, spin–orbit coupling or a Hubbard U. VASP gives the energies, forces and stresses, and our own optimiser moves the atoms and the cell, with the stress corrected for the finite cutoff."}, "structure": {"cell": {"a": 10.264, "c": 8.98}, "sites": [["K", "9b", 0.1533, 0.8467, 0], ["B", "9b", 0.1496, 0.8504, 0.5546], ["B", "9b", 0.2458, 0.7542, 0.3373], ["O", "3a", 0, 0, 0.6654], ["O", "9b", 0.2214, 0.7786, 0.4935], ["O", "18c", 0.1005, 0.4334, 0.2578], ["Br", "3a", 0, 0, 0.2164]], "relaxed_in": "vdW-DF2", "starting_structure": "a measured one from the Crystallography Open Database", "before_relaxation": {"space_group": "R3m", "cell": {"a": 10.125, "c": 8.869}, "sites": [["K", "9b", 0.1531, 0.8469, 0], ["B", "9b", 0.1499, 0.8501, 0.5553], ["B", "9b", 0.2463, 0.7537, 0.3378], ["O", "3a", 0, 0, 0.6652], ["O", "9b", 0.2218, 0.7782, 0.4939], ["O", "18c", 0.1006, 0.4331, 0.2584], ["Br", "3a", 0, 0, 0.2214]]}}, "values": {"volume_Å3_per_atom": 13.65, "density_g_per_cm3": 2.57, "formation_energy_eV_per_atom": -2.552, "band_gap_eV": 4.83, "least_direct_gap_eV": 4.83, "magnetic_order": "none"}, "measured": ["Measured at an unlisted temperature: a = 10.125 Å and c = 8.869 Å (Xia et al., Journal of Applied Crystallography, 2016; COD 2300613). The relaxed volume is 4.0% larger. In the measured cell, the relaxed fractional coordinates put every atom within 0.04 Å of its measured place."], "notes_on_the_results": {"notes": ["Relaxed K₃B₆O₁₀Br: space group R3m, 20 atoms in the primitive cell, 13.65 Å³ per atom, 2.57 g/cm³", "Neighbours: K has 6 O (2 at 2.83, 2 at 2.84 and 2 at 2.90 Å) and 2 Br at 3.35 and 3.37 Å. B1 has 3 O (2 at 1.38 and 1 at 1.39 Å). B2 has 4 O (1 at 1.47, 2 at 1.48 and 1 at 1.56 Å). O1 has 3 B at 1.56 Å. O2 and O3 have 2 B at 1.38 to 1.48 Å (125 to 130° apart) and 2 K at 2.83 to 2.90 Å. Br has 6 K (3 at 3.35 and 3 at 3.37 Å). The shortest K–B distance is 3.19 Å.", "Formation energy: −2.552 eV per atom, from bcc K (space group Im-3m), α-rhombohedral B (space group R-3m), O₂ molecules and solid Br₂ (space group Cmce).", "Magnetism: no moments survive from a start with parallel spins.", "Band gap (vdW-DF2): 4.83 eV, direct, at Γ."]}, "run_times": {"this_calculation": ["VASP, vdW-DF2 single point, 2 runs (20 atoms): 49 s (100 k-points) and 2.1 min (3×3×3 k-mesh, spin-polarised, light settings) on 32 vCPUs (AMD EPYC).", "The learned potential PET-OMat, finite-difference Hessian to precondition DFT's relaxation (20 atoms): 13 s on 4 vCPUs (AMD EPYC).", "VASP, vdW-DF2 relaxation (20 atoms, 3×3×3 k-mesh, 5 steps): 1.8 min on 32 vCPUs (AMD EPYC).", "VASP, vdW-DF2 single point with band energies (20 atoms, 54 k-points, bands at 42 k-points): 67 s on 32 vCPUs (AMD EPYC).", "Together these used 3.1 vCPU-hours."]}}